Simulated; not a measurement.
{"formula": "Sr2Ge2Si", "space_group": "C2/m", "property": "band gap", "method": {"name": "HSE06, without phonons or spin–orbit coupling", "program": "dft", "known_error": "In our tests HSE06 closed several narrow gaps, of up to 0.3 eV, and an optical one of 0.75 eV. A zero can also be false where the real crystal has a lower symmetry."}, "structure": {"cell": {"a": 11.973, "b": 4.509, "c": 10.625, "beta": 114.36}, "sites": [["Sr", "4i", 0.1076, 0, 0.4088], ["Sr", "4i", 0.2803, 0, 0.8474], ["Ge", "4i", 0.0613, 0, 0.9293], ["Ge", "4i", 0.3956, 0, 0.3818], ["Si", "4i", 0.4707, 0, 0.1985]], "relaxed_in": "r²SCAN", "starting_structure": "a calculated one from the Alexandria database"}, "values": {"band_gap_eV": 0.0}, "ground_state": {"method": "r²SCAN", "program": "dft", "energy_above_hull_meV_per_atom": 55, "band_gap_eV": 0.0, "magnetic_order": "none"}, "run_times": {"this_property": ["HSE06 single point with band energies (10 atoms, 64 k-points, bands at 7 k-points): 25 s on 16 vCPUs (AMD EPYC)."]}}